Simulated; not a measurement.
{"formula": "LaY2Sc2", "space_group": "P4/mbm", "property": "Bader charges", "method": {"name": "r²SCAN, with Bader's analysis of the density", "program": "our DFT code", "known_error": "In our tests on over 100 crystals, our DFT code's and VASP's mean charges of an element differed by 0.01 e in the median, and by about 0.3 e at most, in perchlorates, where our DFT code's match a calculation with all the electrons."}, "notes": ["A Bader charge is not an oxidation state: in a salt it's usually smaller, and in an alloy it also counts how the atoms share the space.", "Our own script averages the atoms' charges, and gives any maximum of the density on a bond between two like atoms of a non-metal or metalloid to those atoms."], "caution": "Some of these results are doubtful; see the notes after them.", "values": {"mean_charges_e": null}, "structure": {"cell": {"a": 9.347, "c": 3.608}, "sites": [["La", "2a", 0, 0, 0], ["Y", "4h", 0.1745, 0.6745, 0.5], ["Sc", "4g", 0.381, 0.881, 0]], "relaxed_in": "r²SCAN", "starting_structure": "a calculated one from the Alexandria database"}, "ground_state": {"method": "r²SCAN", "program": "our DFT code", "energy_above_hull_meV_per_atom": 108, "magnetic_order": "ferrimagnetic", "kind_of_order_is_decided_in_this_method": false}, "notes_on_the_results": {"notes": ["A run for this analysis departs from the ground state's: a moment differs by 0.16 μB. So one of the two isn't converged, or they are in different states. For that reason its figures, which follow, don't count as the crystal's values.", "Bader charges, in e, as each element's mean: La +0.64, Y +0.43 and Sc −0.75.", "The atoms' regions have mean volumes, in Å³, of: La 33.4, Y 28.1 and Sc 34.0.", "The remaining notes are on the crystal's structure and ground state.", "The magnetic order is undecided, since the lowest states are too close to rank with confidence. DFT often gives a metal weak moments that the real one lacks, so this one's may not be real."]}, "run_times": {"this_property": ["Our DFT code, r²SCAN single point with Bader charges, 2 runs (10 atoms, 288 k-points, spin-polarised): 26 to 77 s each on 16 vCPUs."]}}